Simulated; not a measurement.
{"formula": "FeTiF6", "space_group": "P-1", "property": "phonon spectrum", "method": {"name": "harmonic phonons by finite displacements in r²SCAN+U", "program": "The DFT code for the forces and phonopy 4.13 for the interpolation, with our own scripts for the force constants and sums", "known_error": "In our tests of r²SCAN on magnetic insulators, mostly with a U, the highest optical frequency at Γ, without any longitudinal shift, was typically 1% from the measured one and at worst 35% (17 crystals), and the entropy, which lacks the spins' part, up to 22% too low (4)."}, "notes": ["The force constants are from frozen waves at 20 distinct wavevectors, on a superlattice that is at least 10 Å across.", "The LO–TO splitting is from Born charges and ε∞ found by perturbation theory with PBEsol+U, on the crystal as relaxed in PBEsol+U, with a U of 3.5 eV on Fe, so the longitudinal modes and the highest frequency are less sure than the rest.", "The optical frequencies at Γ are without the shift of the longitudinal modes.", "The sums over the modes are given whether or not the crystal survives to each temperature, and leave out anharmonicity, thermal expansion and the spins' part.", "An instability between the calculated wavevectors could be missed, as could a weak one to a uniform strain.", "The Debye temperature is that of a Debye spectrum with the same mean frequency, and can lie far from the usual one, which rests on the sound waves.", "Wavevectors q are in the reciprocal axes of the conventional cell.", "The remaining notes are on the crystal's structure and ground state.", "In our tests on five chlorides and bromides, the gap in r²SCAN with a U was up to 1.5 eV too narrow. We have tested no fluoride, whose gap may be several eV too narrow.", "r²SCAN+U can choose the wrong magnetic order, or give one to a crystal that really has none.", "With a U, an order of the d orbitals can distort a crystal far more than it really does."], "caution": "Some of these results are doubtful; see the notes after them.", "structure": {"cell": {"a": 5.184, "b": 5.191, "c": 5.481, "alpha": 90.61, "beta": 118.04, "gamma": 119.42}, "sites": [["Fe", "1a", 0, 0, 0], ["Ti", "1g", 0, 0.5, 0.5], ["F", "2i", 0.1026, 0.8451, 0.7399], ["F", "2i", 0.1081, 0.7374, 0.267], ["F", "2i", 0.471, 0.6286, 0.7366]], "relaxed_in": "r²SCAN+U (U = 2.5 eV on Fe and 1.4 eV on Ti)", "starting_structure": "a calculated one, made by putting other elements into a structure from the Materials Project or the Crystallography Open Database and relaxing it with the learned potential PET-OMat"}, "values": {"has_imaginary_modes": false, "highest_frequency_cm-1": 711, "optical_frequencies_at_gamma_cm-1": [96, 98, 148, 154, 166, 170, 200, 206, 223, 264, 275, 287, 332, 334, 364, 448, 478, 518, 548, 554, 633], "highest_longitudinal_frequency_at_gamma_cm-1": 711, "frequencies_at_zone_boundary_cm-1": {"q = (1/2, 0, 0)": [56, 67, 103, 105, 109, 140, 152, 153, 168, 191, 206, 235, 248, 262, 271, 339, 359, 376, 446, 531, 565, 568, 596, 620], "q = (0, 1/2, 1/2)": [57, 66, 92, 105, 109, 138, 142, 153, 159, 196, 207, 234, 247, 268, 287, 346, 348, 382, 461, 530, 564, 567, 597, 620], "q = (1/2, 1/2, 1/2)": [63, 65, 90, 101, 115, 132, 145, 152, 170, 199, 210, 236, 244, 270, 290, 336, 349, 386, 477, 549, 565, 570, 575, 616], "q = (1/2, 0, 1/2)": [77, 88, 99, 104, 112, 129, 156, 166, 193, 207, 210, 252, 268, 284, 302, 309, 320, 328, 488, 488, 499, 538, 632, 691], "q = (1/2, 1/2, 0)": [81, 89, 100, 102, 115, 129, 160, 170, 182, 191, 216, 253, 268, 290, 303, 306, 321, 330, 486, 491, 501, 538, 631, 688], "q = (0, 1/2, 0)": [82, 94, 101, 101, 118, 118, 156, 180, 190, 202, 213, 256, 274, 287, 298, 299, 320, 337, 491, 494, 499, 532, 630, 683], "q = (0, 0, 1/2)": [93, 94, 98, 103, 122, 122, 142, 173, 198, 202, 210, 238, 287, 296, 301, 301, 313, 326, 482, 489, 498, 533, 633, 704]}, "dispersion_cm-1": {"(ζ, 0, 0)": {"ζ = 0": [0, 0, 0, 96, 98, 149, 154, 169, 170, 202, 211, 249, 264, 275, 287, 333, 339, 368, 448, 478, 518, 552, 633, 705], "ζ = 1/8*": [20, 22, 52, 100, 102, 148, 155, 169, 171, 200, 213, 250, 264, 273, 289, 318, 339, 369, 449, 484, 520, 554, 633, 694], "ζ = 1/4": [37, 42, 85, 104, 117, 145, 155, 168, 172, 196, 215, 231, 262, 267, 292, 312, 344, 372, 448, 503, 524, 559, 629, 668], "ζ = 3/8*": [51, 59, 98, 106, 132, 134, 146, 166, 170, 194, 201, 229, 254, 263, 277, 333, 353, 375, 447, 527, 536, 564, 621, 632], "ζ = 1/2": [56, 67, 103, 105, 109, 140, 152, 153, 168, 191, 206, 235, 248, 262, 271, 339, 359, 376, 446, 531, 565, 568, 596, 620]}, "(0, ζ, 0)": {"ζ = 0": [0, 0, 0, 96, 98, 148, 161, 168, 170, 200, 218, 245, 264, 275, 287, 333, 345, 366, 448, 478, 533, 554, 633, 697], "ζ = 1/8*": [26, 32, 35, 99, 100, 148, 161, 166, 175, 200, 216, 249, 265, 276, 287, 330, 341, 361, 453, 480, 531, 551, 633, 693], "ζ = 1/4": [51, 59, 65, 104, 110, 144, 156, 167, 186, 200, 214, 257, 265, 279, 290, 321, 331, 350, 464, 487, 522, 544, 632, 685], "ζ = 3/8*": [74, 80, 86, 107, 117, 130, 154, 172, 194, 200, 213, 256, 270, 283, 295, 307, 323, 341, 477, 494, 509, 536, 631, 682], "ζ = 1/2": [82, 94, 101, 101, 118, 118, 156, 180, 190, 202, 213, 256, 274, 287, 298, 299, 320, 337, 491, 494, 499, 532, 630, 683]}, "(0, 0, ζ)": {"ζ = 0": [0, 0, 0, 96, 98, 149, 155, 170, 174, 200, 206, 264, 264, 275, 287, 333, 335, 366, 448, 478, 525, 548, 633, 710], "ζ = 1/8*": [31, 33, 43, 99, 100, 149, 154, 165, 181, 198, 206, 259, 271, 278, 286, 328, 331, 361, 452, 480, 522, 546, 634, 709], "ζ = 1/4*": [59, 61, 77, 103, 107, 145, 151, 163, 192, 196, 206, 252, 279, 284, 290, 317, 322, 350, 461, 487, 514, 540, 634, 707], "ζ = 3/8*": [80, 83, 101, 103, 110, 134, 146, 168, 198, 202, 204, 243, 284, 290, 301, 305, 312, 336, 472, 493, 502, 535, 633, 705], "ζ = 1/2": [93, 94, 98, 103, 122, 122, 142, 173, 198, 202, 210, 238, 287, 296, 301, 301, 313, 326, 482, 489, 498, 533, 633, 704]}}, "density_of_states": {"bin_width_cm-1": 40, "percent_of_modes": [1, 6, 13, 10, 11, 8, 7, 9, 8, 2, 0, 3, 6, 5, 2, 5, 2, 1]}, "mean_frequency_cm-1": 288, "mean_frequency_by_element_cm-1": {"Fe": 212, "Ti": 364, "F": 288}, "debye_temperature_of_the_mean_frequency_K": 552, "widest_gap_cm-1": 60, "branch_groups": [{"branches": 18, "range_cm-1": [0, 386], "kinetic_energy_percent": {"F": 74, "Fe": 16}}, {"branches": 6, "range_cm-1": [446, 711], "kinetic_energy_percent": {"F": 78, "Ti": 21}}], "zero_point_energy_meV_per_atom": 53.5, "vibrational_free_energy_meV_per_atom": {"50 K": 53, "100 K": 51, "200 K": 38, "298 K": 17, "600 K": -87, "1000 K": -281}, "vibrational_entropy_J_per_K_mol_atoms": {"50 K": 2.2, "100 K": 7.2, "200 K": 16.9, "298 K": 24.5, "600 K": 40.2, "1000 K": 52.5}, "isochoric_heat_capacity_J_per_K_mol_atoms": {"50 K": 4.4, "100 K": 10.5, "200 K": 17.5, "298 K": 20.7, "600 K": 23.7, "1000 K": 24.5}, "isochoric_specific_heat_at_298_K_J_per_g_K": 0.759, "mean_on_site_force_constant_N_per_m": {"Fe": 183, "Ti": 486, "F": 128}, "rms_displacement_along_one_axis_at_298_K_Å": null, "rms_displacement_along_one_axis_at_0_K_Å": null, "rms_displacement_by_axis_at_298_K_Å": null}, "ground_state": {"method": "r²SCAN+U", "program": "dft", "energy_above_hull_meV_per_atom": 0, "magnetic_order": "antiferromagnetic"}, "notes_on_the_results": {"notes": ["No mode is imaginary at the wavevectors that were calculated. Between them the interpolation dips to 21i cm⁻¹ in a few modes, which is probably its own error. Calculated directly at q = (1/8, 1/8, −1/8), where it gave 21i, the lowest mode is 24 cm⁻¹. The interpolation dips at q = (−1/8, 1/8, 1/8) too, where there is no direct result.", "The zone's boundary is listed only where a wave doubles the cell. The softest mode there has 43% of its kinetic energy on F, 32% on Fe and 24% on Ti, and moves the atoms mostly along c.", "The displacements are unsettled and may be far off, and the sums at 50 to 200 K are less sure than the rest, since they rest on the longest waves, which the interpolation makes too soft.", "The forces are those of its calculated antiferromagnetic order at 0 K.", "Its d or f orbitals are ordered, and how its modes split depends on which of their states the search found.", "The dispersion's lines are in the reciprocal axes of the conventional cell, and run from Γ up to the wave that doubles the primitive cell. A point with * is interpolated, which is least sure for the lowest branches, and can make a real mode imaginary. At ζ = 0 the longitudinal modes have their shift for that direction. Here the interpolation may well make the lowest modes too soft.", "The remaining notes are on the crystal's structure and ground state.", "The crystal's relaxation began in space group R-3 with 8 atoms in the primitive cell, and didn't keep that symmetry."]}, "run_times": {"this_property": ["r²SCAN+U single point, 282 runs (spin-polarised): from 46 s (16 atoms, 128 k-points) to 34 min (128 atoms, 16 k-points) on 16 vCPUs, summing to 29 h.", "PBEsol+U single point, 4 runs (16 atoms, spin-polarised): from 5 s (24 k-points, light settings) to 29 s (60 k-points) on 4 vCPUs (AMD EPYC), summing to 67 s.", "PBEsol+U single point (16 atoms, 196 k-points, spin-polarised): 24 s on 16 vCPUs (AMD EPYC).", "PBEsol+U search for the lowest filling of the orbitals, 2 runs (16 atoms, spin-polarised, light settings): 13 s (12 k-points) and 93 s (18 k-points) on 4 vCPUs (AMD EPYC).", "PBEsol+U relaxation (16 atoms, 60 k-points, spin-polarised, 14 steps): 47 s on 16 vCPUs (AMD EPYC).", "PBEsol+U single point with band energies, 2 runs (16 atoms, 196 k-points, spin-polarised): 20 s (bands at 133 k-points) and 20 s (bands at 21 k-points) on 16 vCPUs (AMD EPYC).", "PBEsol+U DFPT permittivity and Born charges with their ground state (16 atoms, 75 k-points, further k-points of its own for the field's response, spin-polarised): 3.0 min on 16 vCPUs (AMD EPYC).", "phonopy, phonon spectrum and thermal properties from given force constants (8 atoms): 4 s on 4 vCPUs (AMD EPYC).", "phonopy, phonon density of states from given force constants (8 atoms): 4 s on 4 vCPUs (AMD EPYC).", "phonopy, phonon dispersion from given force constants (8 atoms): 3 s on 4 vCPUs (AMD EPYC).", "Together these used 462 vCPU-hours."]}}